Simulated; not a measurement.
{"formula": "Ag2GaSe3", "space_group": "Cc", "property": "plasma frequency and Fermi velocity", "method": {"name": "r²SCAN+rVV10", "program": "The DFT code and BoltzTraP2 26.3.1", "known_error": "In our tests on 28 metals, its plasma frequencies missed the measured ones by 13% in the median and were mostly too high, most of all in the magnets Fe and FeSn, at 1.7 and 2.6 times the measured."}, "notes": ["BoltzTraP2 interpolated the bands from 595 irreducible k-points. The sums over the Fermi surface are at 300 K, without spin–orbit coupling. The plasma frequency is Drude's, unscreened. All electrons are taken to have one mean free path λ, which isn't calculated. Correlations that make electrons heavier are left out."], "structure": {"cell": {"a": 7.084, "b": 12.651, "c": 6.962, "beta": 107.54}, "sites": [["Ag", "4a", -0.0056, 0.0886, -0.0032], ["Ag", "4a", 0, 0.2545, 0.5], ["Ga", "4a", 0.0125, 0.4206, 0.0111], ["Se", "4a", 0.3653, 0.4171, 0.1116], ["Se", "4a", 0.3824, 0.2365, 0.6136], ["Se", "4a", 0.3848, 0.0741, 0.1435]], "relaxed_in": "r²SCAN+rVV10", "starting_structure": "a calculated one from the Open Quantum Materials Database"}, "values": {"plasma_frequency_eV": 2.15, "rms_fermi_velocity_1e5_m_per_s": 2.78, "resistivity_times_mean_free_path_1e-16_ohm_m2": 31.9, "lowest_plasma_frequency_eV": 1.85, "highest_plasma_frequency_eV": 2.52, "resistivity_times_mean_free_path_along_best_axis_1e-16_ohm_m2": 22.5, "resistivity_times_mean_free_path_along_worst_axis_1e-16_ohm_m2": 44.9}, "ground_state": {"method": "r²SCAN+rVV10", "program": "dft", "energy_above_hull_meV_per_atom": 70, "magnetic_order": "none"}, "notes_on_the_results": {"notes": ["The plasma frequency is 2.52 eV at 7° from the normal to the ab plane, 2.03 at 7° from a and 1.85 along b, with a root mean square of 2.15. On their own k-mesh, these sums have 0.57 states per eV and atom at the Fermi level.", "The resistivity times λ is 22.5 × 10⁻¹⁶ Ω m² at 3° from c, 36.5 at 3° from the normal to the bc plane and 44.9 along b, with a harmonic mean of 31.9."]}, "run_times": {"this_property": ["r²SCAN+rVV10 single point with band energies, 5 runs (12 atoms, 180 k-points): from 27 s (bands at 88 k-points) to 92 s (bands at 595 k-points) on 16 vCPUs (AMD EPYC), summing to 4.9 min.", "BoltzTraP2, band interpolation and Boltzmann transport, 3 runs (12 atoms, 4 bands): from 3 s (222 irreducible k-points) to 4 s (595 irreducible k-points) on 4 vCPUs (Intel Xeon), summing to 11 s.", "Together these used 79 vCPU-minutes."]}}